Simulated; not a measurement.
{"formula": "Sc2Nb4Zn3C3", "space_group": "C2/c", "property": "Bader charges", "method": {"name": "r²SCAN, with Bader's analysis of the density", "program": "our DFT code", "known_error": "In our tests on over 100 crystals, our DFT code's and VASP's mean charges of an element differed by 0.01 e in the median, and by about 0.3 e at most, in perchlorates, where our DFT code's match a calculation with all the electrons."}, "notes": ["A Bader charge is not an oxidation state: in a salt it's usually smaller, and in an alloy it also counts how the atoms share the space.", "Our own script averages the atoms' charges, and gives any maximum of the density on a bond between two like atoms of a non-metal or metalloid to those atoms.", "Electrons between the atoms, as in an electride, count as an atom's unless the density has a maximum there."], "structure": {"cell": {"a": 9.523, "b": 5.501, "c": 14.227, "beta": 103.26}, "sites": [["Sc", "8f", 0.0441, 0.0801, 0.896], ["Nb", "8f", 0.1103, 0.4082, 0.0819], ["Nb", "8f", 0.2264, 0.4195, 0.4181], ["Zn", "4e", 0, 0.4363, 0.25], ["Zn", "8f", 0.2389, 0.1531, 0.2515], ["C", "4c", 0.25, 0.25, 0], ["C", "8f", 0.0845, 0.2534, 0.5]], "relaxed_in": "r²SCAN", "starting_structure": "a calculated one from the Open Quantum Materials Database"}, "values": {"mean_charges_e": {"Sc": 1.62, "Nb": 1.2, "Zn": -0.75, "C": -1.93}, "mean_basin_volumes_Å3": {"Sc": 11.5, "Nb": 14.6, "Zn": 20.7, "C": 12.6}}, "ground_state": {"method": "r²SCAN", "program": "our DFT code", "energy_above_hull_meV_per_atom": 28, "magnetic_order": "none"}, "run_times": {"this_property": ["Our DFT code, r²SCAN single point with Bader charges (24 atoms, 243 k-points): 55 s on 16 vCPUs (Intel Xeon)."]}}